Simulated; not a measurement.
{"formula": "Be", "space_group": "P6_3/mmc", "property": "a first look at the mean thermal expansion and, from orthorhombic up, each axis's", "method": {"name": "quasi-harmonic phonons in a learned potential, starting from the crystal as relaxed in r²SCAN", "program": "the learned potential PET-MAD", "settings": {"potential": "PET-MAD"}, "run_in": "PET-MAD", "by_quantity": ["bulk modulus: PET-MAD, Reuss's bound at 300 K, on a structure that the potential relaxed and DFT didn't", "Grüneisen parameter: PET-MAD, quasi-harmonic to first order, on a structure that the potential relaxed and DFT didn't, at 300 K", "heat capacity: PET-MAD, quasi-harmonic to first order, at constant pressure, on a structure that the potential relaxed and DFT didn't, at 300 K", "linear thermal expansion: PET-MAD, quasi-harmonic to first order, on a structure that the potential relaxed and DFT didn't, at 300 K; a mean over directions", "mean linear thermal expansion: PET-MAD, quasi-harmonic to first order, on a structure that the potential relaxed and DFT didn't; a mean over directions"], "in_general": "The potential, not DFT, relaxes the crystal, whose phonons are calculated with it pulled and pushed. Grüneisen's relation gives the expansion, at the volume of 0 K. A potential's phonons can change erratically with strain. Which axis expands most is often wrong. The potential gives the forces and stresses. Our own scripts relax the crystal and take its compliance and force constants by finite differences, phonopy interpolates those, and the scripts sum over the modes.", "caveats": ["This first-order formula was chosen here over the full quasi-harmonic one because it matched measured expansions better, and this crystal may have been among those compared."]}, "notes": ["Thermal expansion, quasi-harmonic to first order, in the learned potential PET-MAD, which learned r²SCAN. The potential itself relaxed the crystal, to 7.97 Å³ per atom, and every value here is for that structure, which DFT didn't relax. The phonons are on a dense mesh, with the crystal pulled and pushed a little. The axes are those of its cell in P6_3/mmc, with a = 2.27 and c = 3.57 Å. The values along them are very unsure: the length of our pulls alone can part two equivalent directions by 10 × 10⁻⁶/K, as it did when hcp Zr was treated as orthorhombic. It leaves out electrons, spins, defects, melting and other changes of phase, and any anharmonicity beyond the modes' shift with strain."], "values": {"mean_linear_thermal_expansion_at_300_K_by_a_learned_potential_in_10⁻⁶/K": 8.7, "mean_linear_thermal_expansion_from_300_to_1000_K_by_a_learned_potential_in_10⁻⁶/K": 12.1, "mean_Grüneisen_parameter_at_300_K_by_a_learned_potential": 0.92, "thermal_pressure_coefficient_at_300_K_by_a_learned_potential_in_MPa/K": 2.97, "Reuss_bulk_modulus_at_300_K_by_a_learned_potential_in_GPa": "114.2 (and 113.7 at 0 K without vibrations)", "heat_capacity_at_constant_pressure_at_300_K_by_a_learned_potential_in_J/(K·mol_of_atoms)": 15.9, "thermal_expansion_along_a_at_300_K_by_a_learned_potential_in_10⁻⁶/K": 9.4, "thermal_expansion_along_b_at_300_K_by_a_learned_potential_in_10⁻⁶/K": 9.4, "thermal_expansion_along_c_at_300_K_by_a_learned_potential_in_10⁻⁶/K": 7.3}, "structure": {"cell": {"a": 2.261, "c": 3.571}, "sites": [["Be", "2c", "1/3", "2/3", 0.25]], "relaxed_in": "r²SCAN", "starting_structure": "a measured one from the Crystallography Open Database"}, "notes_on_the_results": {"notes": ["At 300 K the mean linear coefficient is 8.7 × 10⁻⁶/K: 9.4 across c and 7.3 along c. The mean coefficient is 0.8 at 100 K, 5.3 at 200 K, 10.6 at 400 K, 11.7 at 500 K, 12.7 at 700 K, 13.3 at 1000 K and 13.6 at 1300 K, and averages 12.1 from 300 to 1000 K. The modes and the stiffness are kept as at 0 K, so a real crystal's coefficient usually rises further when hot.", "At 300 K the coefficient is the mean Grüneisen parameter, 0.92, times the heat capacity, 3.23 J/(K cm³), over three times the bulk modulus, 114.1 GPa by Reuss's bound, all at the volume that zero-point motion gives at 0 K. The first two multiply to the thermal pressure coefficient, by which the pressure rises at fixed volume: 2.97 MPa/K.", "The lowest third of the modes, at 383 cm⁻¹ on average, have a Grüneisen parameter of 0.83, and add 3.1 × 10⁻⁶/K to the mean coefficient. For the middle third (514 cm⁻¹) those are 0.94 and 2.9, and for the highest (602 cm⁻¹) 1.03 and 2.7.", "If the cell were held, the thermal pressure would grow by 3.06 across c and 2.77 along c, in MPa/K. The compliances that turn that into strain, at the volume of 0 K, are S₁₁ + S₁₂ = 3.12, S₁₃ = −0.07 and S₃₃ = 2.82 per TPa.", "Zero-point motion changes the static crystal's volume by +1.55%, and warming to 300 K by a further +0.31%. That takes the bulk modulus from the static crystal's 113.7 GPa to 114.2. The heat capacity at 300 K is 15.8 J/(K·mol of atoms) at constant volume, and 15.9 at constant pressure."], "on_the_method": {"caveats": ["The phonons are on a dense mesh, with the crystal pulled and pushed a little. The axes are those of its cell in P6_3/mmc, with a = 2.27 and c = 3.57 Å. The values along them are very unsure: the length of our pulls alone can part two equivalent directions by 10 × 10⁻⁶/K, as it did when hcp Zr was treated as orthorhombic. It leaves out electrons, spins, defects, melting and other changes of phase, and any anharmonicity beyond the modes' shift with strain."]}}, "run_times": {"this_calculation": ["The learned potential PET-MAD, relaxation (2 atoms): 11 s on 4 vCPUs (Intel Xeon).", "The learned potential PET-MAD, relaxation, and quasi-harmonic phonons in supercells (2-atom unit cell): 36 s on 4 vCPUs (Intel Xeon).", "Together these used 3.1 vCPU-minutes."]}}